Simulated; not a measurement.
{"what": "Modifying a surface, as before an etch: added N, on bare Ge(100), with buckled dimers (p(2×2))", "coverage": "16 N atoms in the cell, which is 12.5 per nm², or 2 for each (1×1) cell of the unreconstructed face", "series": "The coverage changes, through 2, 4, 8, 12 and 16 in the cell.", "method": "Plane-wave PAW DFT in our DFT code, with a smooth cutoff centred on 570 eV, a Γ-centred 3×3 mesh, a dipole correction, and Gaussian smearing of 0.02 eV, extrapolated to zero. Slabs and gases were relaxed in r²SCAN+rVV10. RPBE, rev-vdW-DF2 and HSE06 are single points on the r²SCAN+rVV10 structures and lattice, and of those only rev-vdW-DF2 has dispersion. The cell keeps the untreated lattice, so a modified layer can be strained. Energies have no zero-point, thermal or spin–orbit terms, and none is a barrier. Each slab's energy had a search for lower electronic states, spin-polarised ones included (a lighter one in HSE06). Each gas is the lowest of a few shapes, in each functional's own lowest spin, which needn't be the measured ground state.", "starting_surface": "Ge₅₆H₁₆, over 128.0 Å². The slab was cut from the bulk crystal, with 7 atomic layers and an H-capped back. The lowest 2 layers and their H are held. The p(2×2) buckling stands in for the real face's closely related c(4×2).", "search": "Basin hopping with short anneals, on the learned potentials PET-MAD-XS and PET-MAD-S (1.6), which have no spin, tried 16,794 structures, with the added atoms on the surface, in its bonds and beneath it. From the lowest, 200 more were tried on another learned potential. The lowest structures on like materials, at a neighbouring coverage (after a further search) and with other added elements were also tried here, first on a learned potential. The structure shown was missed by this coverage's own search, and found by a further search from a neighbouring coverage's lowest. The surface's own atoms could move, but none was added or lost. A structure didn't count if a molecule had come off, if two like added atoms had bonded, if one lay among the held atoms, or if it stood over 6 Å above the starting top. DFT calculated 23 of them and relaxed 12, with PET-MAD-S choosing the optimiser's steps. The lowest in this cell needn't be the real surface's form, nor one that it can reach.", "known_errors": "This kind's check against measurements passed for structures, and missed for energies and levels. In r²SCAN+rVV10, 25 bond lengths of adatoms on metals, Si and Ge were off by a mean 1.3% (0.03 Å), and the commonest site was right in all 30 layers, though for I on Ni(100) the lowest structure was a rebuilt one, and not the measured overlayer. It overbound H, O, Cl and I on metals by a mean 12% of the bond to the free atom (0.41 eV in 14 cases, against a mark of 8%), and by 28% in the four with a halogen. On those 14, rev-vdW-DF2 erred by 12% and RPBE by 5%. They take the lowest calculated coverage, which can be below the measured one. In r²SCAN+rVV10, eight changes of a work function, ionisation energy or electron affinity were off by a mean 38% (0.51 eV, against a mark of 25%), and 11 of 12 measured signs were right. The largest error was 87% (2.6 eV), for O on diamond, where the search found a rebuilt layer that the real surface needn't have. No binding energy was checked on a semiconductor. Against nine measured enthalpies of reactions among main-group gases, the bare electronic energies were off by a mean 2% (0.16 eV) in r²SCAN+rVV10, 8% in RPBE, 5% in rev-vdW-DF2 and 2% in HSE06. Against four of tungsten's fluorides, which also lack spin–orbit coupling, r²SCAN+rVV10 overbound by a mean 7% (0.9 eV). Removal energies haven't been checked against measurements, and aren't etch rates. They can jump by several eV between coverages, with how well the hole heals. Of about 1,600 whose remaining atoms another calculation also reached, a fifth were over 10% lower with the rest in its lowest known form. RPBE's removal energies can be far below the others'. In one test each on Si, TiN and HfO₂, relaxing the slabs in RPBE at its own volume raised them by 1, 5 and 19% (up to 0.65 eV), which closed under a fifth of that difference. A second search, twice as hard and from another seed, ended over 0.05 eV a cell above or below the first in 3 of 78 plain overlayers, and in 33 of 76 rebuilt layers. Those 33 differed by a median 3% of the mean reaction energy (0.04 eV), and four by over 10%. On the same structures and one k-point, VASP differed from our DFT code by a mean 0.7% in both 173 reaction energies (0.01 eV) and 100 removal energies (0.03 eV). Lower structures can still have been missed. A rebuilt layer's shift of levels depends on the structure that its search ended in, which all the methods share. In 76 such layers a second search moved it by a mean 22% (0.24 eV) in r²SCAN+rVV10, and by up to 2 eV, with a change of sign. It moved 78 plain overlayers' shifts by a mean 4%, and seven of those by 0.05 to 0.5 eV.", "lowest_structure_in_r²SCAN+rVV10": "Back bonds broken in the cell: 28. Added atoms that lie beneath a neighbour: 16. Atoms other than H, N, O, S and halogens that lie over 1.2 Å from the starting places that they best match: 10 Ge (up to 3.3 Å; 2 lifted by over 1.5 Å, and at most 2.6). With so many moved, another matching of the atoms could give far fewer broken and new bonds. New bonds among the surface's own atoms: 2 Ge–Ge.", "reaction_energies_eV (negative is downhill)": [{"reaction": "1/2 N₂(g) → N(surface)", "mean_from_the_starting_surface": {"r²SCAN+rVV10": -0.01, "RPBE": 0.46, "rev-vdW-DF2": 0.1, "HSE06": 0.19}, "methods_on_its_sign": "too near zero to tell", "mean_from_12_to_16_in_the_cell": {"r²SCAN+rVV10": -0.18, "RPBE": 0.24, "rev-vdW-DF2": -0.15, "HSE06": 0.03}}, {"reaction": "N(g) → N(surface)", "mean_from_the_starting_surface": {"r²SCAN+rVV10": -4.8, "RPBE": -4.6, "rev-vdW-DF2": -5.06, "HSE06": -4.71}, "methods_on_its_sign": "they agree"}, {"reaction": "NH₃(g) → N(surface) + 3/2 H₂(g)", "mean_from_the_starting_surface": {"r²SCAN+rVV10": 0.99, "RPBE": 1.26, "rev-vdW-DF2": 0.94, "HSE06": 1.3}, "methods_on_its_sign": "they agree"}], "taking_off_an_atom": {"about": "The energy to take one atom of the surface into the gas, alone or with ligands from within 5 Å. PET-MAD-S ranked up to 12 unlike atoms that have enough within that reach, mostly with only their own and the nearest others, and DFT relaxed what the easiest of those left behind. That had no further search, so each value is an upper bound on its reaction's energy in this cell. A lone atom was taken from a modified site. Bonds and moves are net changes, since a like atom can drop into the hole. Only these products were tried.", "from_this_surface": [{"leaves_as": "Ge(g)", "its_unpaired_electrons_in_r²SCAN+rVV10": 2, "energy_eV": {"r²SCAN+rVV10": 4.53, "RPBE": 4.16, "rev-vdW-DF2": 4.77, "HSE06": 4.13}, "methods_on_the_sign": "they agree", "bonds_cut": {"Ge–N": 2}, "net_bonds_gained_by_the_rest": {"Ge–N": 1}, "atoms_tried": 12, "largest_move_of_the_rest_Å": 1.57}], "from_the_starting_surface": [{"leaves_as": "Ge(g)", "its_unpaired_electrons_in_r²SCAN+rVV10": 2, "energy_eV": {"r²SCAN+rVV10": 5.17, "RPBE": 4.04, "rev-vdW-DF2": 4.58, "HSE06": 4.93}, "methods_on_the_sign": "they agree", "bonds_cut": {"Ge–Ge": 3}, "atoms_tried": 4, "largest_move_of_the_rest_Å": 0.74}]}, "the_modified_layer": {"about": "All in r²SCAN+rVV10, as means over each group. For the surface's own atoms, two numbers are the values before and after the modification. Bonds are judged by distance. A back bond joins two of the starting surface's atoms, other than H and terminal groups, and counts as broken once it's 25% longer or another atom has gone into it. ICOHP (more negative for a stronger covalent bond, and not a bond energy) and the bond order ICOBI come from our DFT code's own, still provisional projection, and compare only between bonds of the same elements. Bader's charges are left out where their basins are in doubt. Löwdin's depend on the projection, and show only trends.", "added_atoms": [{"atoms": "14 N, bonded to 3 Ge, with at least one of those over 0.6 Å above it", "height_over_those_Å": 0.07, "Bader_charge_e": -1.58, "Löwdin_charge_e": -0.83, "N–Ge": {"length_Å": 1.879, "range_Å": [1.82, 2.0], "ICOHP_eV": -6.91, "ICOBI": 0.86}}, {"atoms": "2 N, bonded to 4 Ge, with at least one of those over 0.6 Å above it", "height_over_those_Å": -0.22, "Bader_charge_e": -1.58, "Löwdin_charge_e": -0.79, "N–Ge": {"length_Å": 2.005, "range_Å": [1.86, 2.21], "ICOHP_eV": -5.14, "ICOBI": 0.68}}], "lowest_and_highest_added_atom_over_the_starting_top_Å": [-2.24, 0.75], "mean_distance_to_the_nearest_like_added_atom_Å": {"N": 2.69}, "the_surface's_atoms": [{"atoms": "3 Ge, bonded to 1 N of the added atoms", "rise_Å": 0.1, "Bader_charge_e": [0.01, 0.57], "change_of_Löwdin_charge_e": 0.31, "back_bonds_an_atom": {"before": 4.0, "kept": 3.0, "broken": 1.0}, "kept_back_bonds": {"to": "Ge", "length_Å": [2.47, 2.511], "ICOHP_eV": [-5.06, -4.82], "ICOBI": [0.858, 0.801]}}, {"atoms": "10 Ge, bonded to 2 N of the added atoms", "rise_Å": 0.36, "Bader_charge_e": [-0.01, 1.07], "change_of_Löwdin_charge_e": 0.65, "back_bonds_an_atom": {"before": 3.7, "kept": 1.2, "broken": 2.5, "new": {"Ge": 0.2}}, "kept_back_bonds": {"to": "Ge", "length_Å": [2.465, 2.478], "ICOHP_eV": [-5.02, -5.04], "ICOBI": [0.85, 0.804]}}, {"atoms": "2 lifted Ge, bonded to 2 N of the added atoms", "rise_Å": 2.1, "Bader_charge_e": [0.03, 0.98], "change_of_Löwdin_charge_e": 0.32, "back_bonds_an_atom": {"before": 3.0, "kept": 0.0, "broken": 3.0, "new": {"Ge": 0.5}}}, {"atoms": "5 Ge, bonded to 3 N of the added atoms", "rise_Å": 0.55, "Bader_charge_e": [0.0, 1.41], "change_of_Löwdin_charge_e": 0.88, "back_bonds_an_atom": {"before": 3.6, "kept": 0.6, "broken": 3.0, "new": {"Ge": 0.2}}, "kept_back_bonds": {"to": "Ge", "length_Å": [2.467, 2.515], "ICOHP_eV": [-5.21, -4.78], "ICOBI": [0.887, 0.731]}}, {"atoms": "2 Ge, bonded to 4 N of the added atoms", "rise_Å": 0.87, "Bader_charge_e": [-0.01, 2.12], "change_of_Löwdin_charge_e": 1.15, "back_bonds_an_atom": {"before": 3.5, "kept": 0.0, "broken": 3.5}}], "broken_back_bonds_in_the_cell": 28}, "levels_eV": {"about": "The edges are the highest filled and lowest empty levels on the mesh, from the vacuum over the top face. The whole slab's are often states of its untreated back, so the upper half's take only levels with a third or more of their weight above about the starting slab's middle, and can jump by 1 eV or more as a level crosses that share. They are a thin slab's, which may be surface states, and aren't the bulk's ionisation energy or electron affinity.", "edges": {"r²SCAN+rVV10": {"before": {"whole_slab": [-4.97, -4.65], "upper_half": [-4.97, -4.65]}, "after": {"whole_slab": [-4.92, -3.72], "upper_half": [-4.92, -3.72]}}, "HSE06": {"before": {"whole_slab": [-5.07, -4.41], "upper_half": [-5.07, -4.41]}, "after": {"whole_slab": [-5.09, -3.43], "upper_half": [-5.09, -3.43]}}}, "rise_of_the_vacuum_level_over_the_held_atoms'_potential": {"r²SCAN+rVV10": 0.05, "RPBE": 0.05, "rev-vdW-DF2": 0.07, "HSE06": 0.08}}, "other_structures": {"others_that_r²SCAN+rVV10_relaxed_to_within_0.01_to_0.2_eV_a_cell": 1, "some_with_other_sites_or_bonds (which needn't be the next lowest)": [{"r²SCAN+rVV10_energy_above_this_one_eV_a_cell": 0.12, "added_atoms": "10 N bonded to 3 Ge, with at least one of those over 0.6 Å above it; 3 N bonded to 3 Ge; 3 N bonded to 4 Ge, with at least one of those over 0.6 Å above it. Broken bonds of the surface's own: 27."}, {"r²SCAN+rVV10_energy_above_this_one_eV_a_cell": 0.58, "added_atoms": "12 N bonded to 3 Ge; 4 N bonded to 3 Ge, with at least one of those over 0.6 Å above it. Broken bonds of the surface's own: 28. New ones: 4."}]}, "structure": {"about": "Relaxed in r²SCAN+rVV10, in Cartesian Å, and without its 40 deepest atoms.", "cell": [[11.313, 0.0, 0.0], [0.0, 11.313, 0.0], [0.0, 0.0, 29.0]], "added": ["N 10.77 9.67 12.42", "N 8.41 10.57 12.26", "N 5.67 4.13 12.21", "N 6.27 1.52 11.86", "N 1.41 7.69 11.84", "N 5.83 9.64 11.51", "N 8.40 7.83 11.25", "N 6.35 6.35 11.09", "N 10.55 5.66 11.02", "N 8.28 3.62 10.85", "N 3.24 10.87 10.20", "N 7.58 0.59 9.86", "N 2.11 6.45 9.71", "N 1.44 1.35 9.52", "N 4.31 4.51 9.51", "N 9.73 9.84 9.44"], "others": ["Ge 9.80 10.97 13.43", "Ge 1.18 9.18 12.89", "Ge 5.06 2.47 12.86", "Ge 9.50 6.44 12.46", "Ge 6.69 8.08 12.43", "Ge 7.42 4.88 11.99", "Ge 6.88 11.14 11.45", "Ge 2.09 0.72 11.20", "Ge 9.39 9.41 11.20", "Ge 4.75 5.35 11.15", "Ge 3.08 7.27 11.09", "Ge 0.45 6.94 10.40", "Ge 4.37 9.39 10.39", "Ge 7.05 2.31 10.34", "Ge 9.83 4.27 9.96", "Ge 7.37 7.14 9.74", "Ge 0.19 2.59 8.82", "Ge 5.44 3.22 8.71", "Ge 10.98 8.64 8.68", "Ge 8.62 11.11 8.57", "Ge 2.61 0.21 8.54", "Ge 5.68 8.51 8.49", "Ge 3.01 5.44 8.49", "Ge 8.60 5.60 8.31", "Ge 4.26 1.52 7.28", "Ge 9.96 1.40 7.27", "Ge 1.35 9.86 7.26", "Ge 1.39 4.12 7.24", "Ge 4.28 7.03 7.13", "Ge 7.08 9.93 7.11", "Ge 7.01 4.25 7.10", "Ge 9.93 7.13 7.04"]}, "run_times": ["r²SCAN+rVV10 relaxation of the starting surface in our DFT code, with other functionals' single points (72 atoms): 644 s on 16 vCPUs (AMD EPYC).", "r²SCAN+rVV10 relaxations of a gas in our DFT code, with other functionals' single points, 5 runs (1 to 4 atoms): 29 to 365 s each on 8 vCPUs (AMD EPYC, Intel Xeon).", "relaxations with the treatment undone, on the learned potential PET-MAD-S (1.6): 36 s on 16 vCPUs (Intel Xeon Platinum 8259CL).", "r²SCAN+rVV10 relaxations of the surfaces that products leave behind, in our DFT code, with other functionals' single points (71 atoms): 2,861 s on 16 vCPUs (AMD EPYC).", "HSE06 single points in our DFT code, from r²SCAN+rVV10's states (71 atoms): 132 s on one H200.", "basin hopping on the learned potentials PET-MAD-XS and PET-MAD-S (1.6), 4 runs (88 atoms): 1,622 to 2,239 s each on 16 vCPUs (AMD EPYC, Intel Xeon).", "random changes to structures, with no calculation: 6 s on 4 vCPUs (AMD EPYC).", "relaxations with a learned potential, and not DFT, 4 runs (88 atoms): 1 to 9 s each on one shared H100.", "r²SCAN+rVV10 relaxations of a coverage's candidates in our DFT code, with other functionals' single points, 3 runs (88 atoms): 2,249 to 3,292 s each on 16 vCPUs (AMD EPYC, Intel Xeon 6975P-C, Intel Xeon Platinum 8488C).", "r²SCAN+rVV10 relaxations of the surfaces that products leave behind, in our DFT code, with other functionals' single points (87 atoms): 2,185 s on 32 vCPUs (Intel Xeon 6975P-C).", "HSE06 single points in our DFT code, from r²SCAN+rVV10's states (88 atoms): 122 s on one H100."]}